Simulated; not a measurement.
{"formula": "Sr2RhTaO6", "space_group": "I4/m", "property": "point defect", "of": {"defect": "V on Rh's site"}, "method": {"name": "r²SCAN supercell at one k-point, searched from several starting structures in PBEsol, relaxed in VASP, given its energies by single points in our DFT code, corrected for its size, and set against HSE06's band edges", "program": "VASP 6.6.1 for the supercells' structures, with our DFT code for their energies, our DFT code for the band edges and the permittivity, and pydefect 0.10.1 for the correction", "known_error": "Twenty-nine levels of Ti to Cu, nearly all in tetrahedral semiconductors, were 0.2 eV from measured ones on average, but both in gaps of over 3.5 eV were 0.8 too high; formation energies were 0.5 eV off for Schottky and Frenkel pairs, nearly all in halides, and a like calculation of neutral oxygen vacancies was 0.8 eV off. All those tests but the oxygen vacancies' had VASP's energies for the supercells, and not our DFT code's. The cells weren't relaxed again in our DFT code, which would usually change the energies only slightly. A capture's relaxation and emission peak are more sensitive to that."}, "notes": ["Charges from +2 to −2 were calculated, in a supercell of 60 atoms whose images lie 9.7 Å apart. There, at one mean-value k-point, away from Γ, VASP relaxed 24 defect structures with PBEsol, and then, with r²SCAN, the best at each charge that the defect held. A relaxation stops, often at its first step in the second functional, once it is predicted to gain under 4 meV more in the first or 8 meV in the second, and that gain is counted. One that runs out of steps may have up to 50 meV left. The size correction (after Kumagai and Oba) uses a static permittivity of 18 to 21 by axis.", "Where V has a partly filled d or f shell, its levels are less sure, since r²SCAN misplaces such a shell.", "The remaining notes are on the crystal's structure and ground state.", "In our tests on compounds of Rh, Ir, Pd, Pt or Au with oxygen or a halogen, the gap in r²SCAN was typically 30 to 50% narrower than HSE06's, which may itself be too wide."], "caution": "Some of these results are doubtful; see the notes after them.", "values": {"host_band_gap_eV": 3.02, "stable_charges": [2, 1, 0, -1], "transition_levels": [{"charges": "+2/+1", "above_valence_band_eV": 1.22, "below_conduction_band_eV": 1.8}, {"charges": "+1/0", "above_valence_band_eV": 1.78, "below_conduction_band_eV": 1.24}, {"charges": "0/-1", "above_valence_band_eV": 2.65, "below_conduction_band_eV": 0.37}], "formation_energy_with_fermi_level_at_valence_band_top_eV": {"+2": -1.49, "+1": -0.27, "0": 1.51, "-1": 4.15}, "formation_energy_with_fermi_level_in_mid_gap_eV": 1.24, "growth_for_these_energies": {"favours_the_defect": "most", "chemical_potentials_from_elements_at_0_K_eV": {"V": -6.16, "Rh": 0.0}, "in_equilibrium_with": ["elemental Rh", "solid Sr₅Ta₄O₁₅ from the Materials Project", "solid Sr₂Ta₂O₇ from the Materials Project", "solid Sr₃V₂O₈ from the Materials Project"]}, "unpaired_electrons": {"+2": 0, "+1": 1, "0": 2, "-1": 3}, "capture_of_a_carrier": {"charge_before": 0, "captures": "hole", "zero_phonon_line_eV": 1.78, "relaxation_energy_eV": 0.59, "mean_phonon_energy_meV": 75, "huang_rhys_factor": null, "classical_barrier_to_nonradiative_capture_eV": null, "emission_peak_if_radiative_eV": 1.19, "emission_width_at_300_K_eV": 0.52}}, "structure": {"cell": {"a": 5.593, "c": 8.001}, "sites": [["Sr", "4d", 0, 0.5, 0.25], ["Rh", "2a", 0, 0, 0], ["Ta", "2b", 0, 0, 0.5], ["O", "4e", 0, 0, 0.2534], ["O", "8h", 0.2157, 0.2913, 0]], "relaxed_in": "r²SCAN", "starting_structure": "a calculated one, made by putting other elements into a structure from the Materials Project or the Crystallography Open Database and relaxing it with the learned potential PET-OMat"}, "ground_state": {"method": "r²SCAN", "program": "our DFT code", "energy_above_hull_meV_per_atom": 0, "magnetic_order": "none"}, "notes_on_the_results": {"notes": ["Aligned by the mean electrostatic potential, HSE06's valence-band top lies 0.98 eV below r²SCAN's, and its conduction-band bottom 0.54 eV above r²SCAN's, whose gap is 1.50 eV with the supercell's settings. These values leave out spin–orbit coupling, which narrows the ground state's gap by 0.04 eV. Unless it is said below, a deep level stays put while those edges move, so its depth changes by that edge's shift.", "The formation energies and levels are from single points in our DFT code with r²SCAN, at the same k-point, on the structures that VASP relaxed: the perfect cell's and the defect's at charges of +2, +1, 0, −1 and −2. The elements' energies are our DFT code's too, as the chemical potentials are. The structures, the spins, the orbitals that decide which states count and the relaxation that follows a capture are VASP's. So are r²SCAN's own gap and band edges above, and the energy by which the perfect crystal traps a carrier, which therefore compares only roughly with the energies here.", "At a charge of +2, it has 6 O at 1.89 to 1.92 Å, where Rh had 6 O at 2.03 Å. At a charge of +1, with one unpaired electron and 84% of the atoms' spin on one V, it has 6 O at 1.89 to 1.99 Å, where Rh had 6 O at 2.03 Å. At a charge of 0, with two unpaired electrons and 91% of the atoms' spin on one V, it has 6 O at 1.99 to 2.03 Å, where Rh had 6 O at 2.03 Å. At a charge of −1, with three unpaired electrons and 79% of the atoms' spin on one V, it has 6 O at 2.04 Å, where Rh had 6 O at 2.03 Å.", "At a charge of 0 the defect can capture a hole from the valence-band top, which frees 1.78 eV. The atoms then move, by 1.3 amu^½ Å in mass-weighted distance, and give 0.59 eV to phonons, so the emission peaks at 1.19 eV. Of that relaxation, 0.27 eV is the correction for the cell's size, mostly for the ions' polarisation beyond it. The motion and its forces are only those within the cell. By the forces that set off that motion, the phonons' mean energy is 75 meV. That makes the band 0.50 eV wide at half its height in the cold, and 0.52 eV at 300 K. The classical barrier to capture and the Huang–Rhys factor are too sensitive to the small forces that were left on the initial structure to be given. Any error in HSE06's gap passes into these energies. Stiff modes rule the phonons' mean energy, so a Huang–Rhys factor made from it would be a lower bound. This isn't the light of a transition within V's own d or f shells, which wasn't calculated. The hole is taken from its band's edge, though by this method it first traps itself in this crystal, by 0.22 eV, which would lower the zero-phonon line by as much. In our tests in GaN, this method's emission peaks were 0.15 to 0.9 eV too low.", "These numbers aren't settled, and are only for information. With the Fermi level at the valence-band top, the formation energy came out at 7.77 eV at a charge of −2.", "O₂ is taken as no richer than at 1000 K and 1 bar, and all else is at 0 K. With the Fermi level less than 0.75 eV above the valence-band top its energy is below zero, so it would form until it had pushed the Fermi level back.", "The level (0/−1) lies inside r²SCAN's own conduction band, and would leave the gap if it moved with that edge to HSE06's. Only the nearest neighbours are listed, so longer bonds may be left out. In such a compound of Rh and Ta, HSE06's gap may be too wide as well as too narrow, and the levels' depths err with it. The edges' error also passes into the formation energies of charged states, and of those with a shallow or localised carrier.", "Another form of this crystal is 1 meV per atom lower, so this one may be unstable to a distortion that this supercell can't hold."]}, "run_times": {"this_property": ["Our DFT code, HSE06 single point with band energies (10 atoms, 4×4×4 k-mesh, bands at 3 k-points): 24 s on 16 vCPUs (AMD EPYC).", "Our DFT code, r²SCAN single point with band energies (10 atoms, 6×6×6 k-mesh, bands at 4 k-points): 12 s on 4 vCPUs (AMD EPYC).", "Our DFT code, r²SCAN DFPT Γ-point phonons, permittivity and Born charges with their ground state (10 atoms, 5×5×5 k-mesh, further k-points of its own for the field's response): 26 s on 16 vCPUs (AMD EPYC).", "pydefect, finite-size charge corrections, 24 runs: 1 to 3 s each on 4 vCPUs, summing to 48 s.", "Our DFT code, r²SCAN single point, 6 runs (60 atoms, 1 k-point): from 35 s (charged cell) to 96 s (spin-polarised) on 4 vCPUs (Intel Xeon), summing to 5.4 min.", "Its runs, timed or not, include those on the perfect crystal, and any on an element, but not those behind its hull of competing phases."]}}